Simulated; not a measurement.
{"formula": "VCrB3", "space_group": "Cmcm", "property": "magnetic moments under pressure", "method": {"name": "r²SCAN, from cells of slightly less and more volume with the shape and atoms relaxed, at 0 K", "program": "dft", "known_error": "In our tests of r²SCAN on three strongly magnetic metals, the net moment's fall with pressure was within 12% of the measured one in two of them, but three times too small in YFe₂, and in 29 crystals whose d ln m/d ln V was 1 or more, another meta-GGA found no magnetic order in half, and typically differed by a factor of two in the rest."}, "notes": ["The remaining notes are on the crystal's structure and ground state.", "r²SCAN puts the magnetic metals Cr, Fe and Co too low in energy beside many of their compounds, so one that has been made can seem unstable, most of all where that element is among its competing phases.", "r²SCAN can give a metal moments that are too large, or that the real one lacks, and can choose the wrong order."], "values": {"log_moment_slope_with_log_volume": 2.53, "hydrostatic_bulk_modulus_GPa": 256}, "structure": {"cell": {"a": 3.053, "b": 18.215, "c": 2.952}, "sites": [["V", "4c", 0, 0.2045, 0.25], ["Cr", "4c", 0, 0.9283, 0.25], ["B", "4c", 0, 0.3311, 0.25], ["B", "4c", 0, 0.5235, 0.25], ["B", "4c", 0, 0.617, 0.25]], "relaxed_in": "r²SCAN", "starting_structure": "a calculated one from the Alexandria database"}, "ground_state": {"method": "r²SCAN", "program": "dft", "energy_above_hull_meV_per_atom": 61, "magnetic_order": "antiferromagnetic"}, "notes_on_the_results": {"notes": ["With 2% less and more volume (steps of 0.02 in ln V), and the shape and atoms relaxed, in the same magnetic order, the pressure changes by +5.35 and −4.90 GPa, which is a bulk modulus of 256 GPa. Each 1% of volume changes a by 0.41%, b by 0.30% and c by 0.30%.", "The integral of the spin density's size, which is 0.42 μB per atom, changes by −5.01% when squeezed and by +5.12% when stretched, so d ln m/d ln V is 2.53.", "The remaining notes are on the crystal's structure and ground state.", "The crystal lies 61 meV per atom above another structure of this formula, one from Alexandria in space group Cmcm too but with its atoms arranged differently."]}, "run_times": {"this_property": ["r²SCAN relaxation in a fixed cell, 7 runs (20 atoms, 640 k-points, spin-polarised): from 38 s (2 steps) to 1.8 min (4 steps) on 16 vCPUs (Intel Xeon), summing to 7.5 min."]}}